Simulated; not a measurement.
{"formula": "Ag2Al2Se3S", "space_group": "C2", "property": "shifts of the vibrations at Γ with pressure", "method": {"name": "harmonic modes at Γ, from force constants by perturbation theory in r²SCAN, in cells with 2% less and more volume, with the shape and atoms relaxed", "program": "The DFT code, with our own scripts for the modes and their slopes", "known_error": "In our tests on 14 insulators without moments, half of 62 measured slopes, all under 10 cm⁻¹ per GPa, were met within 0.4, and nine in ten within 1.1."}, "notes": ["A Grüneisen parameter is −d ln ν/d ln V, and a slope is that times the frequency over the bulk modulus, both at zero pressure and 0 K.", "Under 50 cm⁻¹ neither a Grüneisen parameter nor a slope counts as a value, since a small error in the forces can change them much.", "In our tests, two codes' Grüneisen parameters differed by up to 0.15 for lines above 170 cm⁻¹, and mostly by up to 0.4 for those from 90 to 150, and none under 90 was compared. For a line near 90 cm⁻¹ that pressure softens fast, they were −5.9 and −4.4.", "Polar modes are taken at their transverse frequencies.", "The cell's angles change too, so the axes' changes needn't add up to the volume's.", "The remaining notes are on the crystal's structure and ground state.", "r²SCAN puts Cu's and Ag's filled d levels too high, so such a compound's gap is typically 0.6 to 1.1 eV too narrow, and can close."], "caution": "Some of these results are doubtful; see the notes after them.", "values": {"highest_mode_slope_cm-1_per_GPa": 9.8, "highest_mode_gruneisen_parameter": 1.29, "least_gruneisen_parameter_of_modes_from_50_cm-1": null, "modes": [{"frequency_cm-1": 26, "symmetry": "A", "allowed_in": "Raman and infrared", "gruneisen_parameter": null, "slope_cm-1_per_GPa": null, "kinetic_energy_and_motion": "Ag 74%, Se 21%"}, {"frequency_cm-1": 36, "symmetry": "B", "allowed_in": "Raman and infrared", "gruneisen_parameter": null, "slope_cm-1_per_GPa": null, "kinetic_energy_and_motion": "Ag 71%, Se 22%"}, {"frequency_cm-1": 54, "symmetry": "A", "allowed_in": "Raman and infrared", "gruneisen_parameter": 0.9, "slope_cm-1_per_GPa": 0.9, "kinetic_energy_and_motion": "Ag 90%"}, {"frequency_cm-1": 64, "symmetry": "B", "allowed_in": "Raman and infrared", "gruneisen_parameter": 0.4, "slope_cm-1_per_GPa": 0.5, "kinetic_energy_and_motion": "Ag 50%, Se 32%, Al 16%"}, {"frequency_cm-1": 96, "symmetry": "B", "allowed_in": "Raman and infrared", "gruneisen_parameter": 0.9, "slope_cm-1_per_GPa": 1.6, "kinetic_energy_and_motion": "Ag 54%, Se 22%"}, {"frequency_cm-1": 97, "symmetry": "A", "allowed_in": "Raman and infrared", "gruneisen_parameter": 1.6, "slope_cm-1_per_GPa": 2.8, "kinetic_energy_and_motion": "Ag 45%, Se 41%"}, {"frequency_cm-1": 149, "symmetry": "B", "allowed_in": "Raman and infrared", "gruneisen_parameter": 0.9, "slope_cm-1_per_GPa": 2.5, "kinetic_energy_and_motion": "Se 76%, Ag 16%"}, {"frequency_cm-1": 151, "symmetry": "A", "allowed_in": "Raman and infrared", "gruneisen_parameter": 1.4, "slope_cm-1_per_GPa": 3.8, "kinetic_energy_and_motion": "Se 75%, Ag 23%"}, {"frequency_cm-1": 151, "symmetry": "B", "allowed_in": "Raman and infrared", "gruneisen_parameter": 1.3, "slope_cm-1_per_GPa": 3.6, "kinetic_energy_and_motion": "Se 82%"}, {"frequency_cm-1": 155, "symmetry": "A", "allowed_in": "Raman and infrared", "gruneisen_parameter": 0.9, "slope_cm-1_per_GPa": 2.5, "kinetic_energy_and_motion": "Se 72%, Ag 17%"}, {"frequency_cm-1": 159, "symmetry": "B", "allowed_in": "Raman and infrared", "gruneisen_parameter": 1.2, "slope_cm-1_per_GPa": 3.4, "kinetic_energy_and_motion": "Se 72%"}, {"frequency_cm-1": 171, "symmetry": "A", "allowed_in": "Raman and infrared", "gruneisen_parameter": 0.95, "slope_cm-1_per_GPa": 3.0, "kinetic_energy_and_motion": "Se 89%"}, {"frequency_cm-1": 217, "symmetry": "B", "allowed_in": "Raman and infrared", "gruneisen_parameter": null, "slope_cm-1_per_GPa": null, "kinetic_energy_and_motion": "S 88%"}, {"frequency_cm-1": 236, "symmetry": "A", "allowed_in": "Raman and infrared", "gruneisen_parameter": 1.92, "slope_cm-1_per_GPa": 8.2, "kinetic_energy_and_motion": "S 62%, Al 20%"}, {"frequency_cm-1": 247, "symmetry": "B", "allowed_in": "Raman and infrared", "gruneisen_parameter": 0.66, "slope_cm-1_per_GPa": 2.9, "kinetic_energy_and_motion": "Se 63%, S 20%, Al 17%"}, {"frequency_cm-1": 337, "symmetry": "B", "allowed_in": "Raman and infrared", "gruneisen_parameter": 1.39, "slope_cm-1_per_GPa": 8.5, "kinetic_energy_and_motion": "Al 72%, Se 28%; stretches Al–Se"}, {"frequency_cm-1": 344, "symmetry": "A", "allowed_in": "Raman and infrared", "gruneisen_parameter": 1.46, "slope_cm-1_per_GPa": 9.1, "kinetic_energy_and_motion": "Al 75%, Se 25%; stretches Al–Se"}, {"frequency_cm-1": 359, "symmetry": "A", "allowed_in": "Raman and infrared", "gruneisen_parameter": 1.02, "slope_cm-1_per_GPa": 6.7, "kinetic_energy_and_motion": "Al 91%; stretches Al–Se"}, {"frequency_cm-1": 364, "symmetry": "B", "allowed_in": "Raman and infrared", "gruneisen_parameter": 1.1, "slope_cm-1_per_GPa": 7.3, "kinetic_energy_and_motion": "Al 88%; stretches Al–Se"}, {"frequency_cm-1": 401, "symmetry": "A", "allowed_in": "Raman and infrared", "gruneisen_parameter": 0.81, "slope_cm-1_per_GPa": 5.9, "kinetic_energy_and_motion": "Al 72%, S 27%; stretches Al–S"}, {"frequency_cm-1": 419, "symmetry": "B", "allowed_in": "Raman and infrared", "gruneisen_parameter": 1.29, "slope_cm-1_per_GPa": 9.8, "kinetic_energy_and_motion": "S 55%, Al 45%; stretches Al–S"}], "bulk_modulus_GPa": 55, "percent_change_of_axes_for_1_percent_of_volume": {"a": 0.32, "b": 0.16, "c": 0.39}}, "structure": {"cell": {"a": 12.223, "b": 5.982, "c": 5.883, "beta": 118.28}, "sites": [["Ag", "4c", 0.1158, 0, 0.8415], ["Al", "4c", 0.1233, 0.489, 0.3775], ["Se", "2a", 0, 0.7069, 0], ["Se", "4c", 0.2539, 0.7348, 0.7204], ["S", "2b", 0, 0.296, 0.5]], "relaxed_in": "r²SCAN", "starting_structure": "a calculated one from the Open Quantum Materials Database"}, "ground_state": {"method": "r²SCAN", "program": "dft", "energy_above_hull_meV_per_atom": 3, "magnetic_order": "none"}, "notes_on_the_results": {"notes": ["The lines at 26 and 217 cm⁻¹ move too unevenly on the two sides to have a single slope. Squeezing and stretching give Grüneisen parameters of 1.16 and −7.27 at 26 cm⁻¹; 0.47 and 1.19 at 217 cm⁻¹. Any other figure for such a line is the mean of the two sides', and counts as no value.", "A separate calculation of its harmonic spectrum, by frozen waves, found no imaginary mode at its own wavevectors."]}, "run_times": {"this_property": ["r²SCAN relaxation in a fixed cell, 9 runs (8 atoms, 200 k-points): from 18 s (4 steps) to 31 s (6 steps) on 16 vCPUs (AMD EPYC), summing to 3.4 min.", "r²SCAN DFPT Γ-point phonons with their ground state, 3 runs (8 atoms, 75 k-points): 21 to 28 s each on 16 vCPUs (AMD EPYC), summing to 72 s.", "Together these used 74 vCPU-minutes."]}}